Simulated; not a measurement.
{"material": "amorphous Fe₆₉P₁₇Ti₁₄", "nominal_atomic_percent": {"Fe": 69.0, "P": 17.0, "Ti": 14.0}, "how_its_cells_were_made": "The learned potential PET-OMat-S 1.0 cooled 4 melts of about 100 atoms (starting temperature 1600 to 1700 K) at 18 to 19 K/ps, with its pressure corrected to DFT's, to 45% of their starting temperature, and then to 300 K in a few ps. VASP, in r²SCAN at one k-point, with collinear spin from a ferromagnetic start, then relaxed each glass's atoms and volume at 0 K. So fast a quench leaves more disorder than a real glass has, and the composition may really crystallise or unmix.", "cell": "Number 2 of 4. One cell's values scatter about the glass's.", "atoms_in_the_cell": {"Fe": 71, "P": 18, "Ti": 14}, "structure": {"method": "A learned potential's quench, relaxed in r²SCAN by VASP.", "cubic_cell_side_angstrom": 10.87, "positions_angstrom": {"Fe": [[6.09, 0.91, 3.88], [7.12, 7.66, 3.62], [6.5, 1.93, 10.54], [0.37, 6.42, 6.77], [1.04, 10.17, 8.62], [10.46, 5.44, 3.14], [0.23, 4.09, 7.53], [5.99, 9.47, 5.07], [0.55, 1.69, 8.7], [10.42, 0.18, 10.49], [4.53, 4.69, 5.54], [9.55, 8.73, 7.2], [2.84, 4.99, 7.71], [0.87, 4.6, 0.77], [0.51, 2.35, 5.84], [7.55, 9.99, 2.71], [8.35, 9.42, 4.99], [0.92, 5.76, 9.15], [5.13, 9.41, 2.88], [7.9, 3.4, 3.37], [7.66, 0.82, 6.3], [7.31, 2.36, 8.15], [5.07, 0.34, 6.68], [3.23, 6.08, 3.64], [6.14, 4.85, 7.39], [1.37, 10.2, 4.31], [3.9, 7.82, 0.59], [0.85, 0.24, 1.87], [6.06, 0.22, 8.93], [8.21, 5.88, 2.4], [7.64, 8.84, 9.0], [4.17, 1.32, 10.69], [9.25, 6.68, 8.83], [5.31, 2.52, 1.95], [2.04, 0.53, 6.39], [1.92, 0.67, 10.6], [7.34, 5.16, 4.97], [6.91, 6.57, 9.1], [10.02, 10.6, 3.48], [9.23, 6.79, 4.92], [6.92, 4.25, 9.61], [3.69, 0.77, 2.34], [3.7, 4.98, 1.36], [5.74, 5.15, 3.01], [2.32, 2.57, 1.51], [3.93, 9.79, 9.67], [1.21, 8.83, 6.56], [7.86, 10.64, 10.71], [9.77, 8.79, 10.09], [1.5, 6.69, 1.87], [3.83, 0.17, 4.54], [3.15, 1.03, 8.49], [10.02, 4.21, 9.68], [7.05, 3.89, 1.11], [2.74, 6.55, 5.95], [9.43, 4.02, 1.25], [10.28, 6.56, 0.55], [5.26, 6.88, 4.98], [1.18, 7.35, 4.4], [3.82, 2.39, 5.77], [5.31, 8.7, 7.88], [5.83, 0.08, 1.14], [1.92, 1.63, 3.94], [6.39, 2.84, 6.1], [0.12, 2.33, 0.4], [3.59, 3.4, 3.48], [8.58, 4.76, 7.3], [8.89, 2.14, 10.07], [8.97, 0.03, 8.44], [6.1, 6.25, 0.79], [8.88, 2.86, 5.71]], "P": [[8.26, 5.68, 10.85], [1.73, 4.48, 2.79], [4.83, 3.56, 10.79], [7.2, 9.75, 7.05], [5.68, 3.21, 4.12], [10.48, 8.84, 4.98], [9.51, 9.99, 1.35], [10.07, 4.68, 5.31], [8.54, 1.18, 4.21], [5.67, 8.23, 10.15], [4.88, 7.19, 2.57], [4.67, 6.58, 7.21], [9.52, 2.24, 7.72], [2.21, 2.81, 7.39], [3.34, 10.06, 0.89], [3.22, 9.85, 7.56], [2.41, 6.26, 10.7], [0.35, 7.95, 8.59]], "Ti": [[4.78, 2.87, 8.31], [2.29, 3.46, 9.87], [3.53, 8.73, 5.46], [1.75, 4.41, 5.23], [2.73, 7.59, 8.47], [10.14, 8.03, 2.66], [10.26, 0.24, 6.13], [7.73, 8.13, 0.79], [10.59, 2.75, 3.29], [1.33, 8.67, 0.08], [4.58, 5.72, 9.62], [8.34, 1.47, 1.69], [7.28, 7.3, 6.57], [2.57, 8.79, 2.81]]}}, "density": {"method": "The volume that VASP's r²SCAN gave after the learned potential's quench.", "known_error": "Against 31 measured amorphous metals it was 3% high on average, and its root-mean-square error in a change was 9%.", "g_per_cm3": 6.71}}